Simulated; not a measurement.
{"formula": "LiMgAl3H12", "space_group": "P2_1/c", "property": "Bader charges", "method": {"name": "r²SCAN, with Bader's analysis of the density", "program": "our DFT code", "known_error": "In our tests on over 100 crystals, our DFT code's and VASP's mean charges of an element differed by 0.01 e in the median, and by about 0.3 e at most, in perchlorates, where our DFT code's match a calculation with all the electrons."}, "notes": ["A Bader charge is not an oxidation state: in a salt it's usually smaller, and in an alloy it also counts how the atoms share the space.", "Our own script averages the atoms' charges, and gives any maximum of the density on a bond between two like atoms of a non-metal or metalloid to those atoms.", "The remaining notes are on the crystal's structure and ground state.", "The gap in r²SCAN is typically 20 to 30% too narrow, by our tests."], "values": {"mean_charges_e": {"Li": 0.9, "Mg": 1.69, "Al": 2.31, "H": -0.79}, "mean_basin_volumes_Å3": {"Li": 3.7, "Mg": 5.9, "Al": 6.0, "H": 14.9}}, "structure": {"cell": {"a": 8.278, "b": 8.741, "c": 14.019, "beta": 124.71}, "sites": [["Li", "4e", 0.1305, 0.0281, 0.3806], ["Mg", "4e", 0.3707, 0.0308, 0.1168], ["Al", "4e", 0.0411, 0.7485, 0.0034], ["Al", "4e", 0.2354, 0.1313, 0.8452], ["Al", "4e", 0.4765, 0.6226, 0.8608], ["H", "4e", -0.0014, 0.6253, 0.9072], ["H", "4e", 0.0507, 0.6867, 0.1146], ["H", "4e", 0.0422, 0.0271, 0.7841], ["H", "4e", 0.1261, 0.1204, 0.0623], ["H", "4e", 0.2098, 0.1883, 0.323], ["H", "4e", 0.2452, 0.661, 0.5463], ["H", "4e", 0.2986, 0.073, 0.5461], ["H", "4e", 0.3409, 0.624, 0.9088], ["H", "4e", 0.3609, 0.1039, 0.9856], ["H", "4e", 0.3786, 0.5066, 0.7513], ["H", "4e", 0.3839, 0.0709, 0.8123], ["H", "4e", 0.4786, 0.7123, 0.3078]], "relaxed_in": "r²SCAN", "starting_structure": "a calculated one from the Materials Project"}, "ground_state": {"method": "r²SCAN", "program": "our DFT code", "energy_above_hull_meV_per_atom": 39, "magnetic_order": "none"}, "run_times": {"this_property": ["Our DFT code, r²SCAN single point with Bader charges (68 atoms, 54 k-points): 27 s on 16 vCPUs (AMD EPYC)."]}}